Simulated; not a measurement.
{"formula": "BiMn2ScO6", "space_group": "R3", "property": "band gap", "method": {"name": "HSE06, without phonons or spin–orbit coupling", "program": "dft", "known_error": "In our tests on 44 magnetic insulators of 3d metals, HSE06 missed the measured gap, mostly an edge of absorption, by 0.7 eV on average, and was usually too wide."}, "notes": ["The least direct gap is taken within one spin.", "Spin–orbit coupling, which is left out, may narrow or close this gap.", "In our tests on 266 insulators with bismuth, it took 0.45 eV off the gap in the median, and up to 1.7.", "HSE06's band edges were sought on its k-mesh, at points where the ground state's bands lie at or near their edges, and where its own levels pointed to a narrower gap. So a place that symmetry doesn't fix is usually taken from those bands, and is only rough.", "HSE06 with spin–orbit coupling isn't set up here for magnets.", "Coordinates of k are in the reciprocal axes of the conventional cell.", "The remaining notes are on the crystal's structure and ground state.", "r²SCAN+U can choose the wrong magnetic order, or give one to a crystal that really has none."], "values": {"band_gap_eV": 1.35, "gap_type": "indirect", "valence_top_at": "zone-boundary point k = (0.5, 0, 0.5)", "conduction_bottom_at": "zone-boundary point k = (0, 0.5, 1)", "least_direct_gap_eV": 1.78, "least_direct_gap_at": "near k = (0.41, 0.12, 0.34)", "band_gap_with_spin_orbit_eV": null, "sizes_of_the_largest_moments_within_atomic_spheres_μB": {"Mn": 4.07}}, "structure": {"cell": {"a": 5.363, "c": 14.109}, "sites": [["Bi", "3a", 0, 0, 0], ["Mn", "3a", 0, 0, 0.2163], ["Mn", "3a", 0, 0, 0.7285], ["Sc", "3a", 0, 0, 0.5163], ["O", "9b", 0.0516, 0.6829, 0.7958], ["O", "9b", 0.0907, 0.3383, 0.2873]], "relaxed_in": "r²SCAN+U (U = 1.7 eV on Mn)", "starting_structure": "a calculated one from the Alexandria database"}, "ground_state": {"method": "r²SCAN+U", "program": "dft", "energy_above_hull_meV_per_atom": 74, "band_gap_eV": 0.64, "band_gap_with_spin_orbit_eV": 0.63, "magnetic_order": "ferromagnetic"}, "notes_on_the_results": {"notes": ["Both edges belong to the majority spin."]}, "run_times": {"this_property": ["HSE06 single point with band energies (10 atoms, 4×4×4 k-mesh, bands at 2 k-points, spin-polarised): 24 s on 16 vCPUs (AMD EPYC)."]}}